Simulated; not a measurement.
{"formula": "Pd3Sn2P", "space_group": "Cmc2_1", "property": "optical response and colour of a metal", "method": {"name": "r²SCAN", "program": "dft", "known_error": "In our tests on 21 metals, its reflectance near 633 nm missed the measured one by 4 percentage points in the median, but by 19 to 28 in copper, TiN and AuAl₂, and in an earlier test by 38 in VN."}, "notes": ["The spectrum is that of independent particles, without local fields or spin–orbit coupling. The free electrons' damping isn't calculated, but taken as 0.1 eV. The transitions between bands are smeared by 0.1 eV, and their lifetimes, which would smooth peaks and dips, are left out.", "A reflectance is a flat surface's at normal incidence, and the colour is that of its mirror reflection in daylight. They and ε are means over polarisations. The film is free-standing and has that mean ε, and the sunlight is AM1.5G. The sphere is far smaller than the wavelength, and a value for a range is a mean over photon energy.", "The lowest plasmon is taken as the first energy at which ε₁ rises through zero with an ε₂ under 2, or under 5 if that zero is sharp. The strongest peak of energy loss can lie far higher. Over 8 eV ε₁ often grazes zero, so the plasmon can be many eV wide, and another zero could have counted. Its energy hasn't been tested against measurement."], "structure": {"cell": {"a": 11.59, "b": 6.722, "c": 5.612}, "sites": [["Pd", "4a", 0, 0.0501, 0], ["Pd", "8b", 0.1239, 0.4528, 0.0163], ["Sn", "8b", 0.1763, 0.1683, 0.7007], ["P", "4a", 0, 0.2977, 0.3107]], "relaxed_in": "r²SCAN", "starting_structure": "a calculated one from the Alexandria database"}, "values": {"unscreened_plasma_energy_of_free_electrons_eV": 3.75, "least_unscreened_plasma_energy_over_polarisations_eV": 3.64, "polarisation_of_plasmon_and_onset": "none, as they are those of the mean ε", "lowest_plasmon_eV": 16.39, "interband_onset_eV": null, "reflectance_percent": {"450 nm": 55, "550 nm": 57, "633 nm": 59, "650 nm": 60}, "permittivity_at_633_nm": {"ε1": -4.2, "ε2": 23}, "interband_ε2": {"0.5 eV": 79, "0.75 eV": 48, "1 eV": 40, "1.25 eV": 34, "1.5 eV": 29, "2 eV": 22, "3 eV": 15, "5 eV": 7.0}, "plasmonic_quality_−ε1/ε2_at_633_nm": 0.18, "colour_CIELAB": {"L*": 80, "a*": 0, "b*": 2, "C*": 2}, "sunlight_absorbed_by_an_opaque_piece_percent": 39, "daylight_through_a_10_nm_film_percent": 21, "width_of_hyperbolic_range_eV": 0.0, "absorption_of_a_small_sphere_in_water_um2_per_um3": {"400 to 700 nm": 14, "700 to 1350 nm": 4.5}, "mean_interband_ε2_from_800_to_2500_nm": 42}, "ground_state": {"method": "r²SCAN", "program": "dft", "energy_above_hull_meV_per_atom": 41, "magnetic_order": "none"}, "notes_on_the_results": {"notes": ["The free electrons' plasma energy is 3.75 eV (3.6 along a, 4.0 along b and 3.7 along c). The mean ε₁ first rises through zero at 1.47 eV, but with an ε₂ of 30 that is too damped to count as a plasmon. The lowest zero that is sharp, or has little loss, is the plasmon at 16.39 eV.", "The mean ε₂ of the transitions between bands is already over 1 at 0.3 eV, the lowest energy that is looked at, so no onset is given. A clear window, in which it stays under 1 just above the plasmon, is looked for only where the plasmon lies under 5 eV.", "At 633 nm, by axis, ε is −8.1 + 28i along a, −5.5 + 21i along b and 0.88 + 20i along c. Depending on the polarisation, it reflects 64% along a, 60% along b and 53% along c, a contrast of 11 points.", "The absorption of a small sphere of it in water has no strong, clear peak between 0.5 and 5 eV, but rises to 71 μm² per μm³ by 5 eV. The sphere's plasmon needs ε₁ near −3.5 and a small ε₂.", "From 1.25 eV to 1.70 eV, ε₁ is negative for one polarisation and positive for another, and that is the widest of several such stretches. But to count as hyperbolic it has to be larger in size than ε₂ in both, and no such range is 0.05 eV wide. Within that stretch it comes nearest at 1.60 eV, where ε is −3.0 + 34i along a, −1.5 + 32i along b and 2.5 + 26i along c."]}, "run_times": {"this_property": ["r²SCAN single point with independent-particle optics (12 atoms, 256 k-points, 64-point k-mesh for the optics, 183 bands, k·p interpolation between the k-points): 2.2 min on 4 vCPUs (AMD EPYC)."]}}